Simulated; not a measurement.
{"formula": "Zr4NiP", "space_group": "P4/mcc", "property": "surface energy and work function", "of": {"face": "(0 0 1)", "termination": "half a plane of NiP, with 4 Zr at 1.34 Å beneath it as cut"}, "method": {"name": "r²SCAN on a slab", "program": "dft", "known_error": "In our r²SCAN tests, work functions were 0.2 eV too low on average and up to 0.7 (37 faces of 16 crystals), and five elements' mean surface energies within 21% of measurement; compounds' are untested."}, "notes": ["The slab has no spin, so any moment that Ni would take up at the face is left out.", "The surface stress is rough: in our test on one face of a metal, it went from 0.8 to 1.9 N/m with the mesh and the thickness.", "The cut leaves half of one plane on each side, and a face that ends in a whole plane can have very different values.", "The slab is bare and stoichiometric. A learned potential (PET-OMat) chose its cut and starting positions, from which r²SCAN relaxed it. A reconstruction may have been missed, and no other thickness was tried."], "values": {"surface_energy_J_per_m2": 1.83, "work_function_eV": 4.05, "tensile_surface_stress_averaged_over_directions_N_per_m": 1.1, "outer_atoms_move_out_from_slab_middle_A": {"Ni": -0.23, "P": -0.32}}, "structure": {"cell": {"a": 6.45, "c": 5.35}, "sites": [["Zr", "8m", 0.1589, 0.3384, 0], ["Ni", "2a", 0, 0, 0.25], ["P", "2c", 0.5, 0.5, 0.25]], "relaxed_in": "r²SCAN", "starting_structure": "a calculated one from the Materials Project", "slab": {"atoms": 48, "thickness_A": 10.7, "surface_cell": {"a": 9.12, "b": 9.12, "gamma": 90.0}}}, "ground_state": {"method": "r²SCAN", "program": "dft", "energy_above_hull_meV_per_atom": 84, "magnetic_order": "none"}, "notes_on_the_results": {"notes": ["The cut breaks 28.8 Zr–Zr (3.14 to 3.39 Å), 9.6 Zr–Ni (2.76 Å), 9.6 Zr–P (2.78 Å), 2.4 Ni–Ni (2.68 Å) and 2.4 P–P (2.68 Å) bonds per nm², for the two new faces together.", "Another cut of this face gives 1.84 J/m², as the mean of its two sides."]}, "run_times": {"this_property": ["The learned potential PET-OMat, first guess at the structure, which DFT may not use (12 atoms): 7 s on 4 vCPUs (AMD EPYC).", "The learned potential PET-OMat, screening and relaxations of candidate slabs, 4 runs (at most 112 atoms): from 29 s (1 face) to 2.2 min (13 faces) on 16 vCPUs, summing to 3.9 min.", "r²SCAN relaxation in a fixed cell, 4 runs (cell with vacuum): from 68 s (24 atoms, 36 k-points, 6 steps) to 2.2 min (48 atoms, 16 k-points, 6 steps) on 16 vCPUs (Intel Xeon), summing to 6.3 min.", "r²SCAN relaxation in a fixed cell (24 atoms, 42 k-points, cell with vacuum, 5 steps): 70 s on 4 vCPUs (AMD EPYC 9R45).", "r²SCAN single point (36 atoms, 63 k-points, cell with vacuum): 4 s on one H100 GPU.", "r²SCAN single point, 3 runs: from 54 s (24 atoms, 468 k-points) to 1.8 min (12 atoms, 1,008 k-points) on 4 vCPUs, summing to 4.0 min.", "r²SCAN single point, 5 runs: from 13 s (12 atoms, 1,053 k-points) to 73 s (24 atoms, 99 k-points, cell with vacuum) on 16 vCPUs, summing to 3.8 min.", "Together these used 4.1 vCPU-hours and 4 s of an H100.", "These runs were for 5 cuts of its faces together."]}}